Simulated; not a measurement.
{"formula": "Sc2Mg7", "space_group": "P-31m", "property": "plasma frequency and Fermi velocity", "method": {"name": "r²SCAN", "program": "The DFT code and BoltzTraP2 26.3.1", "known_error": "In our tests on 28 metals, its plasma frequencies missed the measured ones by 13% in the median and were mostly too high, most of all in the magnets Fe and FeSn, at 1.7 and 2.6 times the measured."}, "notes": ["BoltzTraP2 interpolated the bands from 7600 irreducible k-points. The sums over the Fermi surface are at 300 K, without spin–orbit coupling, averaged over magnetic domains. The plasma frequency is Drude's, unscreened. All electrons are taken to have one mean free path λ, which isn't calculated. Correlations that make electrons heavier are left out.", "These are the figures of the magnetic order that is given, and can change much with that order."], "caution": "The crystal's structure or ground state is in some doubt; see the notes after the results.", "structure": {"cell": {"a": 5.579, "c": 7.769}, "sites": [["Sc", "2c", "1/3", "2/3", 0], ["Mg", "1a", 0, 0, 0], ["Mg", "6k", 0.3295, 0, 0.3323]], "relaxed_in": "r²SCAN", "starting_structure": "a calculated one from the Alexandria database"}, "values": {"plasma_frequency_eV": 2.44, "rms_fermi_velocity_1e5_m_per_s": 3.27, "resistivity_times_mean_free_path_1e-16_ohm_m2": 30.1, "lowest_plasma_frequency_eV": 2.35, "highest_plasma_frequency_eV": 2.48, "resistivity_times_mean_free_path_along_best_axis_1e-16_ohm_m2": 29.6, "resistivity_times_mean_free_path_along_worst_axis_1e-16_ohm_m2": 31.2}, "ground_state": {"method": "r²SCAN", "program": "dft", "energy_above_hull_meV_per_atom": 48, "magnetic_order": "antiferromagnetic", "kind_of_order_is_decided_in_this_method": false}, "notes_on_the_results": {"notes": ["The plasma frequency is 2.48 eV in the ab plane and 2.35 along c, with a root mean square of 2.44. On their own k-mesh, these sums have 0.50 states per eV and atom at the Fermi level.", "The resistivity times λ is 29.6 × 10⁻¹⁶ Ω m² in the ab plane and 31.2 along c, with a harmonic mean of 30.1.", "The remaining notes are on the crystal's structure and ground state.", "The magnetic order is undecided, since the lowest states are too close to rank with confidence. DFT often gives a metal weak moments that the real one lacks, so this one's may not be real."]}, "run_times": {"this_property": ["r²SCAN single point with band energies, 25 runs (18 atoms, 350 k-points, spin-polarised): from 51 s (bands at 55 k-points) to 2.5 min (bands at 691 k-points) on 16 vCPUs (AMD EPYC), summing to 41 min.", "BoltzTraP2, band interpolation and Boltzmann transport, 5 runs (18 atoms): from 4 s (22 bands, 55 irreducible k-points) to 40 s (26 bands, 2,813 irreducible k-points) on 4 vCPUs (AMD EPYC), summing to 59 s.", "BoltzTraP2, band interpolation and Boltzmann transport (18 atoms, 26 bands, 7,600 irreducible k-points): 2.8 min on 32 vCPUs (Intel Xeon).", "Together these used 12 vCPU-hours."]}}